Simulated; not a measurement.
{"title": "HF splitting its H–F bond over AlF₃ and O, with a second HF as the proton's relay, on fluorinated α-Al₂O₃(1-102), with 8.2 terminal F and 8.2 bridging F per nm²", "sort": "a cation's further halogenation", "process": "chemical etching, by neutral molecules or atoms in a vacuum, with no ions, light or solvent", "equation": "*AlF₃ + *O + HF(g) + HF(g) → *AlF₃–F + *O–H + HF(g), where F171 is shared with Al149", "notation": "A star marks an atom that is bound to the rest of the solid, a dot a dangling bond, and (g) one molecule or atom in the gas. A cation is written with every halogen that touches it, shared ones included, and without its other anions, so that isn't its valence.", "surface": "fluorinated α-Al₂O₃(1-102), with 8.2 terminal F and 8.2 bridging F per nm².", "molecules": ["HF, hydrogen fluoride"], "series": [{"series": "A molecule parts over two of the surface's atoms (the etchant: HF; the surface: fluorinated α-Al₂O₃(1-102), with 8.2 terminal F and 8.2 bridging F per nm²; the site: 1; the cation's halogens: F₃; the atoms to which its halves are drawn: Al and O)", "what_changes": "the proton's relay", "here": "HF"}, {"series": "A molecule parts over two of the surface's atoms (the etchant: HF; the proton's relay: HF; the cation's halogens: F₃; the atoms to which its halves are drawn: a cation and O)", "what_changes": "the surface and its site", "here": "fluorinated α-Al₂O₃(1-102), with 8.2 terminal F and 8.2 bridging F per nm²; site 1, Al and O"}], "method": {"slab": "The slab was cut from the bulk crystal, with 3 layers of five planes, of which the lowest is held. Some of the top layer's O were each exchanged for two F, at places that were sought with the learned potential PET-MAD and ranked in r²SCAN+rVV10. Its back has the same ending, which is held too. For this record DFT relaxed all but the 60 held atoms of the slab's 170 (Al₆₀O₇₀F₄₀), in a periodic cell of 10.80 by 11.29 Å at 87° (1.22 nm²) that is 27.5 Å high.", "dft": "Plane-wave PAW DFT, with a cutoff of 570 eV (around which the plane waves fade out), the Γ point alone, Gaussian smearing of 0.01 eV and a dipole correction. Each gas is one molecule in a box, at the same cutoff. Structures were converged on r²SCAN+rVV10's own forces, to 0.03 eV/Å unless a doubt says otherwise, by our optimiser, in which a learned potential only chooses the next point. Each energy is then a single point with a search for lower electronic states, magnetic ones included. The values in HSE06-D3(BJ), rev-vdW-DF2, RPBE and ωB97M-V are such single points on r²SCAN+rVV10's structures, and not those methods' own minima or saddles. RPBE has no dispersion term, so can put a state that dispersion binds, as it does a large adsorbed molecule, far too high.", "search": "Paths were searched with the potential PET-MAD (PET-MAD-S 1.6, learned from r²SCAN without spin), with D3(BJ) added. From 3 choices of reacting atoms it relaxed 240 poses with the bonds half made, tried to climb from 48 of them to saddles, and drove the bonds from 78 other starts, and found 0 paths. A path, or another reaction altogether, may exist. Beside those counts, a second search from 40 new starts, with another learned potential, offered DFT no further path. The lowest product was also sought by a second search, from new starts.", "zero_point_terms": "They are harmonic, from the vibrations of 14 atoms at and around the reacting bonds, with all the others held."}, "known_errors": ["This sort of step hasn't been checked against measurements. Where 17 saddles from the same search were set against experiments, mostly for small molecules on silicon and metals, r²SCAN+rVV10's energy from the gas was off by 0.38 eV on average (70% of their mean size), and too low in 16.", "In a random 44 steps with a whole barrier, a harder search from another seed moved that by a mean 0.04 eV (3%), and lowered no highest saddle by over 0.05 eV, but in two it found only a barrier 0.3 or 0.5 eV (5 or 48%) higher. Of eight with a partial or stray path, it lowered one by 1.05 eV (75% of those barriers' mean). Of 11 with no barrier, it gave a saddle in one. ", "Energies are electronic ones, extrapolated to no smearing, with no zero-point, thermal or entropy terms and no spin–orbit coupling. They hold for this slab and coverage, and the slab's size wasn't varied for this case."], "reacting_bonds": {"mechanism_searched": "The molecule's F goes to Al. Its H goes to O. The proton goes by way of a second HF, which takes it and gives up one of its own.", "where_the_product's_search_began": "over two bonded atoms", "bonds_to_form": ["Al141–F171", "F173–H172", "O135–H174"], "bonds_to_break": ["F171–H172", "F173–H174"], "bonds_free_to_break_or_stay": ["Al141–O135"]}, "outcome": "No path for this step was found, so the barrier is unknown. The search ended thus: “The search with the potential found no path.” The product is the lowest that a separate search with the potential found, relaxed by DFT.", "values": [{"quantity": "barrier", "definition": "No path was found.", "eV": null}, {"quantity": "reaction energy", "definition": "The energy of the products apart less that of the reactants apart. It's negative where the step releases energy.", "eV": {"r²SCAN+rVV10": -1.56, "HSE06-D3(BJ)": -1.3, "rev-vdW-DF2": -1.25, "RPBE": -0.78, "ωB97M-V": -1.43}, "agreement": "The slab's 4 methods with dispersion agree on the sign, and span 0.31 eV, or 20% of r²SCAN+rVV10's value. RPBE, without dispersion, has the same sign as r²SCAN+rVV10.", "zero_point_term_to_add_eV": {"r²SCAN+rVV10": 0.15}}], "states": {"about": "All of these are r²SCAN+rVV10's, unless a key names another method. An atom's number is its place in the cell, and a bonded neighbour is any atom within about 1.3 times the sum of the covalent radii, which at a saddle can be a mere contact. Stiff vibrations are the harmonic ones above 1300 cm⁻¹, of the atoms around the reacting bonds alone. A slab's gap and edges are those of the whole thin slab at its k-points, surface states and underside included, so they aren't the material's own. Where a molecule has no bound empty level, its LUMO is a state of its box. The dipole is the whole cell's, and is positive where its positive end is on top.", "in_order": [{"state": "the surface before the step", "is": "a minimum", "lengths_Å": {"Al141–O135": 1.86}, "bonded_neighbours_Å": {"O135": "Al141 1.86, Al121 1.88, Al145 1.91, Al122 2.00", "Al141": "F161 1.62, F151 1.86, F154 2.04, O135 1.86, O134 1.91, O119 2.16"}, "bader_charges_e": {"O135": -1.73, "Al141": 2.61}, "gap_eV": {"r²SCAN+rVV10": 6.29, "HSE06-D3(BJ)": 7.58}, "band_edges_from_the_vacuum_eV": {"r²SCAN+rVV10": {"highest_filled": -11.27, "lowest_empty": -4.98}, "HSE06-D3(BJ)": {"highest_filled": -12.45, "lowest_empty": -4.86}}, "dipole_e_Å": 0.01}, {"state": "the first arriving gas", "is": "a molecule of HF", "lengths_Å": {"F171–H172": 0.92}, "stiff_vibrations_per_cm": [4095], "bonded_neighbours_Å": {"F171": "H172 0.92", "H172": "F171 0.92"}, "bader_charges_e": {"F171": -0.72, "H172": 0.72}, "homo_lumo_gap_eV": {"r²SCAN+rVV10": 9.73, "HSE06-D3(BJ)": 10.74}}, {"state": "the second arriving gas", "is": "a molecule of HF", "lengths_Å": {"F173–H174": 0.92}, "stiff_vibrations_per_cm": [4095], "bonded_neighbours_Å": {"F173": "H174 0.92", "H174": "F173 0.92"}, "bader_charges_e": {"F173": -0.72, "H174": 0.72}, "homo_lumo_gap_eV": {"r²SCAN+rVV10": 9.73, "HSE06-D3(BJ)": 10.74}}, {"state": "the surface after the step", "is": "a minimum", "lengths_Å": {"Al141–F171": 1.82, "O135–H174": 1.0, "Al141–O135": 3.28}, "stiff_vibrations_per_cm": [3178], "bonded_neighbours_Å": {"O135": "H174 1.00, Al121 1.88, Al145 1.92, Al122 2.02", "Al141": "F161 1.65, F168 1.74, F154 1.81, F171 1.82, O134 2.02", "F171": "Al149 1.81, Al141 1.82", "H174": "O135 1.00"}, "bader_charges_e": {"O135": -1.56, "Al141": 2.63, "F171": -0.88, "H174": 0.67}, "gap_eV": {"r²SCAN+rVV10": 6.14, "HSE06-D3(BJ)": 7.43}, "band_edges_from_the_vacuum_eV": {"r²SCAN+rVV10": {"highest_filled": -9.56, "lowest_empty": -3.42}, "HSE06-D3(BJ)": {"highest_filled": -10.72, "lowest_empty": -3.29}}, "dipole_e_Å": 1.16, "other_bonds_since_the_reactants": "Al141–F168, Al149–F151, Al149–F167 and Al149–F171 formed, and O112–Al149, O119–Al141, O139–Al149, Al141–F151 and Al149–F156 parted"}, {"state": "the leaving gas", "is": "a molecule of HF", "lengths_Å": {"F173–H172": 0.92}, "stiff_vibrations_per_cm": [4092], "bonded_neighbours_Å": {"H172": "F173 0.92", "F173": "H172 0.92"}, "bader_charges_e": {"H172": 0.72, "F173": -0.72}, "homo_lumo_gap_eV": {"r²SCAN+rVV10": 9.74, "HSE06-D3(BJ)": 10.74}}]}, "structures": {"about": "Positions in Å of the reacting groups and the atoms that hold them, with the vacuum along +z. The minima and saddles are r²SCAN+rVV10's. The slab is periodic in its plane, so two bonded atoms may be printed a cell apart.", "the surface before the step": "O119 -1.84 3.15 14.33; Al121 0.39 5.75 14.65; Al122 1.28 2.36 14.65; O134 -0.23 1.56 15.43; O135 0.55 4.05 15.43; Al141 -0.86 3.16 16.26; Al145 2.23 4.40 16.26; Al149 -4.38 2.15 16.26; F151 -2.02 4.61 16.37; F154 -2.53 1.98 16.37; F161 -0.45 3.04 17.83; F168 -0.52 0.17 17.83", "the surface after the step": "O119 -1.87 3.10 14.21; Al121 0.39 5.81 14.65; Al122 1.19 2.33 14.74; O134 -0.29 1.55 15.61; O135 0.63 4.13 15.47; Al141 -1.13 2.10 17.36; Al145 2.41 4.44 16.13; Al149 -3.78 3.36 17.25; F151 -2.15 4.60 16.40; F154 -2.63 1.92 16.37; F161 -0.02 3.27 17.71; F168 -0.72 0.45 17.75; F171 -2.40 2.95 18.35; H174 0.16 4.00 16.34"}, "run_times": ["search for the step's paths with the learned potential PET-MAD and D3(BJ), 2 runs (174 atoms): 9,400 to 27,795 s each on 16 vCPUs (AMD EPYC, Intel Xeon).", "starts for a second search with the learned potential PET-MAD and D3(BJ), 2 runs (174 atoms): 572 to 796 s each on 8 vCPUs (AMD EPYC, Intel Xeon).", "searches for saddles and their ends with a learned potential, and not DFT, 2 runs (174 atoms): 139 to 231 s each on one shared H100.", "search for the lowest product with the learned potential PET-MAD and D3(BJ), 2 runs (172 to 174 atoms): 638 to 717 s each on 16 vCPUs (AMD EPYC).", "r²SCAN+rVV10 relaxation, with the learned potential PET-MAD choosing the steps, 2 runs (170 to 172 atoms): 66 to 72 s each on 16 vCPUs (AMD EPYC, Intel Xeon).", "r²SCAN+rVV10 single point, with a search for lower electronic states, 2 runs (170 to 172 atoms): 134 to 201 s each on 16 vCPUs (AMD EPYC 9755, Intel Xeon).", "r²SCAN+rVV10 relaxation of a molecule in the DFT code, with the learned potential PET-MAD choosing the steps, 2 runs (2 atoms): 11 to 44 s each on 8 vCPUs (AMD EPYC, Intel Xeon).", "r²SCAN+rVV10 single point of a molecule in the DFT code, with a search for lower electronic states, 2 runs (2 atoms): 17 to 27 s each on 8 vCPUs (AMD EPYC, AMD EPYC 9755).", "first guesses at the step's saddles with the learned potential PET-MAD and D3(BJ) (172 atoms): 800 s on 16 vCPUs (AMD EPYC).", "relaxations with a learned potential, and not DFT (172 atoms): 65 s on one shared H100.", "checks of the proposed structures with the learned potential PET-MAD and D3(BJ) (172 atoms): 19 s on 8 vCPUs (Intel Xeon).", "rev-vdW-DF2 single point of a molecule in the DFT code, with a search for lower electronic states, 2 runs (2 atoms): 9 to 14 s each on 8 vCPUs (AMD EPYC, AMD EPYC 9755).", "RPBE single point of a molecule in the DFT code, with a search for lower electronic states, 2 runs (2 atoms): 6 s each on 8 vCPUs (AMD EPYC, AMD EPYC 9755).", "HSE06-D3(BJ) single point of a molecule in the DFT code, with a search for lower electronic states, 2 runs (2 atoms): 12 to 15 s each on 8 vCPUs (AMD EPYC, AMD EPYC 9755).", "ωB97M-V single point of a molecule in the DFT code, with a search for lower electronic states, 2 runs (2 atoms): 30 to 59 s each on 8 vCPUs (AMD EPYC, AMD EPYC 9755).", "rev-vdW-DF2 single point, with a search for lower electronic states, 2 runs (170 to 172 atoms): 57 to 93 s each on 16 vCPUs (AMD EPYC, Intel Xeon).", "RPBE single point, with a search for lower electronic states, 2 runs (170 to 172 atoms): 37 to 52 s each on 16 vCPUs (AMD EPYC).", "HSE06-D3(BJ) single point, with a search for lower electronic states, 2 runs (170 to 172 atoms): 243 to 1,216 s each on 16 vCPUs (AMD EPYC, Intel Xeon).", "ωB97M-V single point, with a search for lower electronic states, 2 runs (170 to 172 atoms): 992 to 1,488 s each on 16 vCPUs (AMD EPYC, Intel Xeon 6975P-C).", "r²SCAN+rVV10 force constants by finite differences in the DFT code, 2 runs (170 to 172 atoms): 592 to 1,567 s each on 16 vCPUs (AMD EPYC, AMD EPYC 9755).", "r²SCAN+rVV10 force constants by finite differences in the DFT code, 2 runs (2 atoms): 25 to 44 s each on 8 vCPUs (AMD EPYC, AMD EPYC 9755)."]}